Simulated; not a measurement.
{"series": "Knocking O, kicked with any ligands of its own, off bare amorphous InGaZnO₄, along the normal, after a modification (added HCl)", "what_changes": "the coverage, and with it the site", "about": "These values are gathered from the members' own records, and the series may have further members that aren't given here. A pair of members is compared in the methods that have both. The methods disagree on it if two put it in opposite orders, each by more than any stated margin, and it's otherwise too close to tell if one is within that margin. Signs are counted likewise. A percentage is null where the mean size is within the margin. Agreement between methods doesn't show that they're right.", "quantities": [{"quantity": "the least kick that takes it off, in eV", "methods_and_checks": ["Molecular dynamics in r²SCAN in VASP, on few k-points, with each threshold found to within 3%. Where surfaces are compared, each has one site, chosen for its few bonds to the host, and beside a foreign atom if any is. It needn't be the easiest site. A group's atoms all get the same velocity, and the threshold for a recoil of just one of them could be quite different. A sample was searched again in other functionals. Three thresholds in r²SCAN were checked against electron-beam damage. A threshold's largest part is the energy to free an atom, which was checked by 24 elements' cohesive energies, without zero-point or spin–orbit terms. In r²SCAN those are a mean of 0.36 eV (6%) off, and the differences between elements 0.51 eV (25%), of which 94% have the right sign. The three thresholds meet the marks that were set beforehand, and those differences miss theirs, of 20%. Neither check has a surface of this sort, so it's unchecked."], "members": [{"member": "none: O from atom 81, with 2 bonds to Ga and In", "r²SCAN": 5.86}, {"member": "7 in the cell, or 6.0 per nm²: H₂O from atom 74, with 1 bond to Ga", "note": "Its own record lists doubts.", "r²SCAN": 2.79}]}, {"quantity": "the frozen removal energy, in eV", "methods_and_checks": ["In VASP, on few k-points. The energy to take the kicked atoms far away with every atom frozen, theirs and the slab's, as single points on the r²SCAN structure. The slab and the free atoms are each neutral, and each the lowest that a few starting spins led to. The other methods start from r²SCAN's electronic states, and only rVV10 has long-range dispersion. Nothing relaxes, so it's more than a desorption energy. It can't be measured."], "members": [{"member": "none: O from atom 81, with 2 bonds to Ga and In", "r²SCAN": 5.57, "r²SCAN+rVV10": 5.62, "PBEsol": 5.91, "RPBE": 5.13, "HSE06": 5.41}, {"member": "7 in the cell, or 6.0 per nm²: H₂O from atom 74, with 1 bond to Ga", "note": "Its own record lists doubts.", "r²SCAN": 2.74, "r²SCAN+rVV10": 2.89, "PBEsol": 2.69, "RPBE": 1.87, "HSE06": 2.61}], "agreement": {"margin": 0.1, "all methods": {"on_each_member's_sign": {"agree": 2, "disagree": 0}, "on_each_pair's_order": {"agree": 1, "disagree": 0}}, "r²SCAN+rVV10 against r²SCAN": {"on_each_member's_sign": {"agree": 2, "disagree": 0}, "on_each_pair's_order": {"agree": 1, "disagree": 0}, "mean_difference": 0.1, "mean_absolute_difference_as_percent_of_the_mean_size": 2.4, "mean_absolute_difference_in_changes_between_members_as_percent_of_their_mean_size": 3.5}, "PBEsol against r²SCAN": {"on_each_member's_sign": {"agree": 2, "disagree": 0}, "on_each_pair's_order": {"agree": 1, "disagree": 0}, "mean_difference": 0.145, "mean_absolute_difference_as_percent_of_the_mean_size": 4.7, "mean_absolute_difference_in_changes_between_members_as_percent_of_their_mean_size": 13.8}, "RPBE against r²SCAN": {"on_each_member's_sign": {"agree": 2, "disagree": 0}, "on_each_pair's_order": {"agree": 1, "disagree": 0}, "mean_difference": -0.655, "mean_absolute_difference_as_percent_of_the_mean_size": 15.8, "mean_absolute_difference_in_changes_between_members_as_percent_of_their_mean_size": 15.2}, "HSE06 against r²SCAN": {"on_each_member's_sign": {"agree": 2, "disagree": 0}, "on_each_pair's_order": {"agree": 1, "disagree": 0}, "mean_difference": -0.145, "mean_absolute_difference_as_percent_of_the_mean_size": 3.5, "mean_absolute_difference_in_changes_between_members_as_percent_of_their_mean_size": 1.1}}}]}